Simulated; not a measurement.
{"formula": "YbGa2Al2", "space_group": "I4/mmm", "property": "Bader charges", "method": {"name": "r²SCAN, with Bader's analysis of the density", "program": "our DFT code", "known_error": "In our tests on over 100 crystals, our DFT code's and VASP's mean charges of an element differed by 0.01 e in the median, and by about 0.3 e at most, in perchlorates, where our DFT code's match a calculation with all the electrons."}, "notes": ["A Bader charge is not an oxidation state: in a salt it's usually smaller, and in an alloy it also counts how the atoms share the space.", "Our own script averages the atoms' charges, and gives any maximum of the density on a bond between two like atoms of a non-metal or metalloid to those atoms.", "Electrons between the atoms, as in an electride, count as an atom's unless the density has a maximum there.", "The values leave out spin–orbit coupling.", "The remaining notes are on the crystal's structure and ground state.", "r²SCAN binds trivalent Yb too weakly, by about 0.6 eV for each Yb atom beyond its usual error, and divalent YbCl₂ by 0.4, in our tests against measurement. It also puts Yb's filled 4f levels too high, which narrows the gap of a compound of divalent Yb or closes it."], "structure": {"cell": {"a": 4.179, "c": 10.897}, "sites": [["Yb", "2a", 0, 0, 0], ["Ga", "4e", 0, 0, 0.3884], ["Al", "4d", 0, 0.5, 0.25]], "relaxed_in": "r²SCAN", "starting_structure": "a calculated one from the Materials Project"}, "values": {"mean_charges_e": {"Yb": 1.37, "Ga": -1.9, "Al": 1.22}, "mean_basin_volumes_Å3": {"Yb": 17.5, "Ga": 27.4, "Al": 11.5}}, "ground_state": {"method": "r²SCAN", "program": "our DFT code", "energy_above_hull_meV_per_atom": 0, "magnetic_order": "none"}, "notes_on_the_results": {"notes": ["The remaining notes are on the crystal's structure and ground state.", "Spin–orbit coupling takes the ground state's density of states at the Fermi level from 0.32 to 0.42 per eV per atom."]}, "run_times": {"this_property": ["Our DFT code, r²SCAN single point with Bader charges (5 atoms, 864 k-points): 9 s on 4 vCPUs (AMD EPYC)."]}}